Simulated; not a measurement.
{"formula": "AuAsO4", "space_group": "I-4", "property": "large polarons", "method": {"name": "r²SCAN, by Fröhlich's model and Feynman's solution of it, from the band masses, the Born charges and the vibrations at Γ", "program": "dft", "known_error": "In our tests on six simple semiconductors and halides, the electrons' coupling lay within 20% of the value that follows from measurements in five (listed by Devreese, arXiv:cond-mat/0004497) and was half of it in CuCl (whose measured phonon we took from memory), and holes, edges of d or f bands and compounds of Pb, Bi or Po weren't tested."}, "notes": ["Spin–orbit coupling is left out. Where an edge is made of the levels of Au or As, other than s levels, it can change that carrier's mass severalfold, and the other values change with the mass.", "Masses are in electron masses, at the polar phonons' energy from each band edge, and α is the Fröhlich coupling. The model leaves out short-range forces, which can trap a carrier whatever its α.", "Here k is in the reciprocal vectors of the cell that is given.", "The remaining notes are on the crystal's structure and ground state.", "In our tests on compounds of Rh, Ir, Pd, Pt or Au with oxygen or a halogen, the gap in r²SCAN was typically 30 to 50% narrower than HSE06's, which may itself be too wide."], "values": {"electron_frohlich_coupling": 1.59, "electron_polaron_binding_meV": 124, "electron_polaron_mass_m_e": null, "hole_frohlich_coupling": 2.32, "hole_polaron_binding_meV": null, "hole_polaron_mass_m_e": null, "mean_longitudinal_polar_phonon_meV": 77}, "structure": {"cell": {"a": 6.035, "c": 4.471}, "sites": [["Au", "2a", 0, 0, 0], ["As", "2c", 0, 0.5, 0.25], ["O", "8g", 0.1175, 0.3081, 0.0198]], "relaxed_in": "r²SCAN", "starting_structure": "a calculated one from the Open Quantum Materials Database"}, "ground_state": {"method": "r²SCAN", "program": "dft", "energy_above_hull_meV_per_atom": 51, "magnetic_order": "none"}, "notes_on_the_results": {"notes": ["ε∞ is 4.63 and ε₀ is 6.79, and 1/ε∞ − 1/ε₀, as a mean over directions, is 0.0691. The longitudinal polar modes that screen most lie between 38 and 106 meV.", "Electrons, at a point near k = (0.02, 0.49, 0): the conductivity mass is 3.7, and α uses ⟨√m⟩² = 2.8. Summed over the polar modes, α is 1.59, and with a mean phonon of 76 meV the length √(ħ/2mω) is 4.2 Å. The polaron is bound by 124 meV, and its mass is 5.1. So heavy a carrier, with so short a length, may really be a small polaron, which this model doesn't describe. By another interpolation of the bands, summed over the whole zone with any other valleys, the conductivity mass is about 4.2 instead, so the polaron's mass counts as no value.", "Holes, at the zone-boundary point k = (0.5, 0, 0.5): the conductivity mass is 7.0, and α uses ⟨√m⟩² = 6.4. Summed over the polar modes, α is 2.32, and with a mean phonon of 78 meV the length √(ħ/2mω) is 2.8 Å. The polaron is bound by 187 meV, and its mass is 13. With the band's anisotropy, the coupling adds to the polaron's mass, to first order, as α = 2.99 would in a round band. By direction and band, the masses run from about 2.4 to 23 or more, so one mass stands for them only roughly. The polaron's binding and mass count as no value, and α is rough, since the length is too short for a model that treats the crystal as a continuum. Many carriers would lie further from the edge than the band was followed, so the conductivity mass and the polaron's mass are rough. Another valley at a point near k = (0.45, 0.22, 0), 0.09 eV further from the gap, is left out.", "Each band within 0.12 eV of an edge is calculated out to 0.4 Å⁻¹ from it, and interpolated smoothly between the calculated directions. The conductivity mass is from the carriers' mean squared speed in those bands, by Boltzmann's weights. Their kT is set to two fifths of the phonons' energy, so that a parabolic band's current would be carried at that energy.", "For the coupling and the range of masses, a band is taken as a parabola in each direction, which understates α and the polaron's mass where it flattens further out. Where it doesn't reach the phonons' energy, the parabola is fitted where it comes nearest to that, and is rough. In the coupling, a split-off band counts by its Boltzmann factor at 300 K, or is left out if it's over 0.04 eV away and flat in some direction. A polaron's mass is the conductivity mass times the factor that Feynman's whole solution gives for the ellipsoid that best fits its band.", "The remaining notes are on the crystal's structure and ground state.", "The crystal lies 51 meV per atom above another structure of this formula, one from the Materials Project in space group C2/c."]}, "run_times": {"this_property": ["r²SCAN DFPT Γ-point phonons, permittivity and Born charges with their ground state (6 atoms, 192 k-points, further k-points of its own for the field's response): 16 s on 16 vCPUs (Intel Xeon).", "r²SCAN single point with band energies, 5 runs (6 atoms, 108 k-points): from 7 s (bands at 17 k-points) to 21 s (bands at 189 k-points) on 4 vCPUs (Intel Xeon), summing to 65 s.", "Together these used 8.6 vCPU-minutes."]}}